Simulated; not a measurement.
{"formula": "Ag2AuSiSe4", "space_group": "I-42m", "property": "optical response and colour of a metal", "method": {"name": "r²SCAN+rVV10", "program": "dft", "known_error": "In our tests on 21 metals, its reflectance near 633 nm missed the measured one by 4 percentage points in the median, but by 19 to 28 in copper, TiN and AuAl₂, and in an earlier test by 38 in VN."}, "notes": ["The spectrum is that of independent particles, without local fields or spin–orbit coupling. The free electrons' damping isn't calculated, but taken as 0.1 eV. The transitions between bands are smeared by 0.1 eV, and their lifetimes, which would smooth peaks and dips, are left out.", "A reflectance is a flat surface's at normal incidence, and the colour is that of its mirror reflection in daylight. They and ε are means over polarisations. The film is free-standing and has that mean ε, and the sunlight is AM1.5G. The sphere is far smaller than the wavelength, and a value for a range is a mean over photon energy.", "r²SCAN+rVV10 puts the filled d bands of Ag too high, so any transitions from them begin too low, in a true metal by some tenths of an eV.", "The lowest plasmon is taken as the first energy at which ε₁ rises through zero with an ε₂ under 2, or under 5 if that zero is sharp. The strongest peak of energy loss can lie far higher."], "structure": {"cell": {"a": 5.81, "c": 11.579}, "sites": [["Ag", "4d", 0, 0.5, 0.25], ["Au", "2a", 0, 0, 0], ["Si", "2b", 0, 0, 0.5], ["Se", "8i", 0.2277, 0.2277, 0.3868]], "relaxed_in": "r²SCAN+rVV10", "starting_structure": "a calculated one from the Alexandria database"}, "values": {"unscreened_plasma_energy_of_free_electrons_eV": 2.18, "least_unscreened_plasma_energy_over_polarisations_eV": 1.85, "polarisation_of_plasmon_and_onset": "across c", "lowest_plasmon_eV": 1.36, "interband_onset_eV": null, "width_of_clear_window_above_plasmon_eV": 0.0, "reflectance_percent": {"450 nm": 25, "550 nm": 26, "633 nm": 22, "650 nm": 21}, "permittivity_at_633_nm": {"ε1": 6.3, "ε2": 2.9}, "interband_ε2": {"0.5 eV": 10, "0.75 eV": 11, "1 eV": 10, "1.25 eV": 4.1, "1.5 eV": 1.5, "2 eV": 2.7, "3 eV": 3.9, "5 eV": 6.9}, "colour_CIELAB": {"L*": 57, "a*": -6, "b*": 0, "C*": 6}, "sunlight_absorbed_by_an_opaque_piece_percent": 72, "daylight_through_a_10_nm_film_percent": 63, "width_of_hyperbolic_range_eV": 0.0, "absorption_of_a_small_sphere_in_water_um2_per_um3": {"400 to 700 nm": 8.9, "700 to 1350 nm": 11}, "mean_interband_ε2_from_800_to_2500_nm": 7.3}, "ground_state": {"method": "r²SCAN+rVV10", "program": "dft", "energy_above_hull_meV_per_atom": 105, "magnetic_order": "none"}, "notes_on_the_results": {"notes": ["The free electrons' plasma energy is 2.18 eV (2.3 across c and 1.8 along c). The plasmon is given for light polarised across c, where the crystal conducts best. That polarisation's ε₁ first rises through zero at 0.83 eV, but with an ε₂ of 7.4 that is too damped to count as a plasmon. The lowest zero that is sharp, or has little loss, is the plasmon at 1.36 eV. By axis, the lowest plasmons are: 1.36 eV (a zero at 0.83 eV is too damped) across c and 1.31 eV (a zero at 0.48 eV is too damped) along c.", "Up to 8 eV, the mean ε₂ of the transitions between bands has local peaks of 5.1 at 2.4 eV and 8.5 at 4.8 eV. For light polarised across c, the ε₂ of the transitions between bands is already over 1 at 0.3 eV, the lowest energy that is looked at, so no onset is given. It is over 1 at the plasmon, so no clear window, in which it would stay under 1, opens there.", "Between 0.5 and 5 eV, a small sphere of it in water absorbs with its most prominent peak at 1.26 eV, where its cross-section for each volume is 28 μm² per μm³ and ε is −1.3 + 2.5i for the polarisation that absorbs most. By 5 eV that cross-section has risen further, to 41. The sphere's plasmon needs ε₁ near −3.5 and a small ε₂.", "From 0.49 eV to 0.79 eV, ε₁ is negative for one polarisation and positive for another, and that is the widest of several such stretches. But to count as hyperbolic it has to be larger in size than ε₂ in both, and no such range is 0.05 eV wide. Within that stretch it comes nearest at 0.64 eV, where ε is −5.4 + 9.1i across c and 5.6 + 15i along c."]}, "run_times": {"this_property": ["r²SCAN+rVV10 single point with independent-particle optics (8 atoms, 392 k-points, 196-point k-mesh for the optics, 118 bands, k·p interpolation between the k-points): 88 s on 4 vCPUs (Intel Xeon)."]}}